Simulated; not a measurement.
{"formula": "ZrTaMn2", "space_group": "P4/mmm", "property": "relaxed structure and formation energy", "method": {"name": "r²SCAN", "program": "dft", "known_error": "On magnetic metals in our tests, it missed measured formation enthalpies by 0.08 eV per atom and volumes by 2% on average. Its competing phases and elements may have used any of our builds. Put on one zero, their energies agreed within 0.13 meV per atom in nine of ten, but about one magnetic run in fifty ended in another state."}, "notes": ["A learned potential took the relaxation's first steps, and DFT finished it. No distortion of lower symmetry was looked for, except any that an order of spins or orbitals brings, so the crystal may be unstable against one.", "The values with spin–orbit coupling rest on a further run, with no atom moved and the spins started along c. All the others leave it out.", "The hull is built from a list of measured and predicted phases of these elements, in the same method. Most of those were relaxed by a learned potential and then loosely by DFT, which in a few left the potential's cell as it was.", "In our tests the cohesive energies of 22 transition metals missed by 0.4 eV per atom on average, and a compound carries its elements' errors in proportion.", "The states at the Fermi level are averaged over about 0.1 eV.", "The formation energy is relative to ω-Zr (lower in r²SCAN than its usual form), bcc Ta and antiferromagnetic δ-Mn (lower in r²SCAN than its usual form).", "r²SCAN can give a metal moments that are too large, or that the real one lacks, and can choose the wrong order."], "caution": "Some of these results are doubtful; see the notes after them.", "structure": {"cell": {"a": 3.102, "c": 6.258}, "sites": [["Zr", "1a", 0, 0, 0], ["Ta", "1b", 0, 0, 0.5], ["Mn", "2h", 0.5, 0.5, 0.2643]], "relaxed_in": "r²SCAN", "before_relaxation": {"source": "a calculated one from the Alexandria database", "space_group": "P4/mmm", "cell": {"a": 3.116, "c": 6.288}, "sites": [["Zr", "1a", 0, 0, 0], ["Ta", "1b", 0, 0, 0.5], ["Mn", "2h", 0.5, 0.5, 0.2642]]}}, "values": {"formation_energy_eV_per_atom": 0.023, "energy_above_hull_meV_per_atom": 153, "cohesive_energy_eV_per_atom": 5.0, "band_gap_eV": 0.0, "states_at_fermi_level_per_eV_per_atom": 0.56, "unenhanced_sommerfeld_coefficient_mJ_per_K2_per_mol_of_atoms": 1.31, "density_g_per_cm3": 10.53, "volume_Å3_per_atom": 15.05, "magnetic_order": "ferromagnetic", "kind_of_order_is_decided_in_this_method": false, "net_moment_μB_per_formula_unit": 0.56, "formation_energy_with_spin_orbit_eV_per_atom": 0.016, "band_gap_with_spin_orbit_eV": 0.0, "states_at_fermi_level_with_spin_orbit_per_eV_per_atom": 0.56, "dimensions_of_bonding": 3, "is_polar": false, "nearest_neighbours_Å": {"Ta–Mn": 2.64, "Zr–Mn": 2.75}, "neighbours": {"Zr": "8 Mn at 2.75 Å, 4 Zr at 3.10 Å and 2 Ta at 3.13 Å", "Ta": "8 Mn at 2.64 Å, 4 Ta at 3.10 Å and 2 Zr at 3.13 Å", "Mn": "4 Ta at 2.64 Å, 4 Zr at 2.75 Å and 5 Mn (1 at 2.95 and 4 at 3.10 Å)"}, "lowest_mixture_of_other_formulas": [{"formula": "ZrMn2", "space_group": "P6_3/mmc", "share_of_atoms": 0.75, "formation_energy_eV_per_atom": -0.171, "structure_is_from": "the Materials Project"}, {"formula": "Ta", "space_group": "P-42_1m", "share_of_atoms": 0.25, "formation_energy_eV_per_atom": -0.01, "lies_below_the_elements_reference": true, "structure_is_from": "the Materials Project"}], "energy_above_that_mixture_meV_per_atom": 153}, "notes_on_the_results": {"notes": ["Another structure of this formula, one built by analogy with a form of ZrTaTc₂, in space group I4/mmm, lies 6 meV per atom below the crystal. That structure has a formation energy of 0.017 eV per atom and 17.2 Å³ per atom, and is listed with 4 atoms in its primitive cell. On its own mesh of k-points, that structure's gap is zero in r²SCAN.", "The magnetic order is undecided, since the lowest states are too close to rank with confidence."]}, "run_times": {"relaxation_and_ground_state": ["The learned potential PET-OMat, first guess at the structure, which DFT may not use (4 atoms): 7 s on 4 vCPUs (Intel Xeon).", "r²SCAN single point, 7 runs: from 6 s (4 atoms, 512 k-points, light settings) to 21 s (8 atoms, 256 k-points, spin-polarised, light settings) on 4 vCPUs, summing to 74 s.", "r²SCAN relaxation, 3 runs (4 atoms): from 11 s (576 k-points, 5 steps) to 20 s (512 k-points, spin-polarised, 8 steps) on 4 vCPUs (AMD EPYC), summing to 48 s.", "r²SCAN relaxation, 3 runs (4 atoms, 5 steps): from 11 s (3,388 k-points) to 19 s (3,072 k-points, spin-polarised) on 16 vCPUs (AMD EPYC), summing to 47 s.", "r²SCAN single point, 13 runs (spin-polarised, light settings): from 13 s (4 atoms, 486 k-points) to 4.6 min (8 atoms, 256 k-points) on 4 vCPUs, summing to 16 min.", "r²SCAN single point with band energies (4 atoms, 3,388 k-points, bands at 325 k-points, spin-polarised): 11 s on 16 vCPUs (AMD EPYC).", "r²SCAN single point with density of states (4 atoms, 2,250 k-points, spin-polarised): 28 s on 4 vCPUs (AMD EPYC).", "r²SCAN+SOC single point with density of states (4 atoms, 2,250 k-points): 27 s on 16 vCPUs (AMD EPYC).", "Together these used 98 vCPU-minutes."]}}